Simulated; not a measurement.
{"material": "amorphous SiO₂/largely crystalline HfO₂ with an oxide layer of 75% Sr and 25% Mo", "family": "dipole layers between amorphous silica and largely crystalline hafnia", "design": {"dopant": "Sr", "codopant": "Mo", "share": 25}, "added_cations_1e14_per_cm2": {"Mo": 1.81, "Sr": 5.44}, "method": "Learned potentials made this structure. NEP89 quenched the two films, and PET-MAD relaxed them, and then, with every mass set to 25 u, melted the middle of the stack at 5000 K, held it at 3200 K for 4.5 ps, cooled it to 1400 K in 9 ps and then to 100 K, and relaxed it. r²SCAN at 500 eV (PAW, Γ point, dipole correction) then relaxed it for up to 12 steps, towards 0.12 eV/Å. Atoms tagged 0 stayed where the potentials put them, and those tagged 2 moved as one body. The undoped stacks' and crystalline oxides' values were calculated beforehand in the DFT code, with the same PAW files. A threshold shift is the vacuum step of a blank, which is the same stack with a layer of HfO₂, less this stack's.", "check_against_measurements": "This method missed its check: for six elements, differences between mean shifts were 0.32 V off, where 0.25 was allowed and predicting no change gives 0.44. That supports a large change's direction, and not its size. The other quantities are unchecked. No measured shift was compared for Mo. Measured with Sr alone, in other stacks: the most negative of five caps of unknown dose (Kirsch et al., Applied Physics Letters, 2008), whose shifts were 0.25 to 0.6 V in size (Sivasubramani et al., VLSI Symposium 2007).", "limits": "There is no silicon channel, gate metal or fixed charge, and the layer was put at the interface by hand. The potentials have no explicit long-range electrostatics. PET-MAD's energies favour large dipoles more than r²SCAN's do, so it probably exaggerates differences between layers. The slab's free faces can set its gap. The melt's height is fixed by an assumed volume for each oxide, which the added thickness mostly repeats.", "note": "This is one small glass. Its step scatters from glass to glass by 0.6 to 1.2 V, depending on the layer, so only the mean of many is a prediction. A state's shares are as the DFT code divides it among the atoms, and another division would give other shares.", "zero_of_the_shifts": "The blank only adds HfO₂ to HfO₂, which should shift nothing, yet its vacuum step lies 0.26 ± 0.05 V from that of the stack with no layer, for an unknown cause. So the zero of these shifts is unsure by about that much, and those from the blank were mostly more negative than the measured ones.", "threshold_shift_of_all_cells_V": {"mean": -0.851, "standard_error": 0.081, "cells": 127, "mean_from_the_stack_with_no_layer": -0.588}, "r2SCAN": {"vacuum_step_hafnia_less_silica_eV": 1.402, "slab_gap_eV": 2.85, "highest_filled_state_shares": {"Si": 0.0, "O": 0.95, "Hf": 0.05, "Sr": 0.0, "Mo": 0.0}, "lowest_empty_state_shares": {"Si": 0.32, "O": 0.65, "Hf": 0.0, "Sr": 0.03, "Mo": 0.0}, "threshold_shift_V": -3.029, "largest_force_left_eV_per_angstrom": 0.097, "dopants": {"Mo": {"effective_coordination_number": 4.0, "oxygen_bond_angstrom": 1.798, "share_of_its_oxygens_on_Si": 0.12, "share_of_its_oxygens_on_Hf": 0.38}, "Sr": {"effective_coordination_number": 5.35, "oxygen_bond_angstrom": 2.532, "share_of_its_oxygens_on_Si": 0.64, "share_of_its_oxygens_on_Hf": 0.29}}, "Si_O_Si_bridges": 41, "oxygens_on_one_Si": 14, "O_O_bonds": 0}, "structure_from_the_learned_potentials": {"cell_angstrom": [10.5, 10.5, 30.0], "elements": "Si Si O O Si O O Si O Si Si Si O O O O Si Si O O O O Si O O O O O Si O Si O O O O O Si O Si O Si O O O O O O O O O Si O Si Si Si Si O Si O O O O O Si Si O O O O O O Si O O O O O O Hf O O O O O Hf O O Hf O Hf O O Hf O O O Hf Hf O Hf Hf O O Hf O O O O Hf Hf O Hf Hf Hf O O O O Hf O O O O O O O Hf O Hf Hf O O Hf O O O O Hf Hf Hf O Hf O O O Sr Sr O O Sr O Sr Sr Sr O O Mo O O Mo O O O O", "tags": "10011110111001011101001010100101101010011100011111101000111000010011101011221221211222222111112112122221121222212121111222111111212221212121112211111111111111111111", "positions_angstrom": [[7.639, 2.535, 11.528], [10.06, 7.42, 6.495], [2.42, 7.739, 7.633], [3.636, 7.54, 9.706], [8.751, 8.755, 17.064], [0.676, 3.496, 9.649], [6.113, 6.067, 9.55], [6.4, 3.985, 7.041], [5.532, 9.569, 10.545], [9.845, 1.114, 16.971], [6.081, 2.286, 14.035], [7.18, 6.887, 6.189], [9.618, 8.591, 7.547], [3.087, 1.106, 12.973], [2.889, 2.609, 8.557], [0.607, 9.245, 9.837], [0.173, 3.387, 11.185], [7.247, 4.914, 9.723], [6.654, 5.325, 6.099], [9.902, 7.358, 11.659], [2.307, 5.9, 5.838], [6.117, 7.909, 5.458], [4.694, 6.348, 10.28], [0.992, 3.598, 7.031], [4.041, 4.813, 10.121], [8.722, 7.001, 5.629], [7.012, 8.623, 12.611], [6.251, 1.048, 8.605], [8.091, 9.01, 7.912], [5.188, 5.988, 15.03], [3.432, 8.661, 8.484], [0.094, 4.909, 11.724], [8.795, 10.361, 16.799], [0.709, 1.144, 8.479], [6.824, 3.688, 10.735], [4.889, 4.062, 7.611], [9.237, 5.924, 11.789], [2.571, 5.163, 8.312], [4.986, 8.916, 6.083], [1.926, 0.814, 10.721], [1.448, 0.011, 9.415], [1.035, 2.599, 12.297], [0.806, 8.001, 5.591], [0.138, 6.085, 7.256], [6.625, 2.439, 6.46], [4.328, 9.202, 12.851], [7.261, 1.036, 11.004], [8.353, 5.51, 13.02], [9.216, 2.677, 11.206], [8.603, 5.584, 10.27], [5.559, 8.616, 11.973], [2.778, 10.134, 8.476], [1.634, 1.04, 12.312], [1.266, 2.675, 8.366], [3.678, 4.028, 8.677], [6.469, 0.862, 6.98], [5.061, 7.046, 11.678], [4.118, 0.079, 13.702], [6.081, 2.375, 15.638], [7.447, 4.266, 8.24], [7.717, 10.283, 6.924], [4.834, 8.659, 7.689], [3.55, 8.438, 5.396], [6.613, 0.068, 9.883], [1.484, 5.181, 7.086], [7.299, 7.582, 7.674], [9.681, 2.124, 15.792], [7.865, 9.573, 9.415], [9.566, 8.095, 15.798], [5.354, 0.035, 6.056], [0.631, 0.016, 13.005], [2.321, 7.546, 6.018], [2.434, 9.688, 18.88], [7.489, 2.499, 13.145], [3.659, 4.385, 24.553], [6.104, 7.88, 24.6], [8.077, 0.907, 20.885], [6.424, 6.128, 22.788], [7.541, 0.88, 23.068], [2.119, 6.193, 19.241], [3.703, 6.124, 22.592], [7.346, 9.67, 19.204], [2.541, 8.013, 20.917], [8.958, 9.627, 22.591], [7.541, 4.379, 23.074], [8.912, 7.88, 24.549], [3.658, 0.88, 24.543], [2.292, 7.877, 23.07], [6.099, 0.875, 24.593], [1.348, 4.258, 19.192], [5.233, 3.642, 13.744], [0.256, 10.01, 20.121], [8.921, 9.408, 20.436], [5.046, 6.213, 18.746], [8.906, 0.882, 24.545], [5.122, 2.578, 18.828], [1.153, 8.113, 19.261], [10.206, 6.127, 24.177], [10.28, 7.56, 20.678], [2.292, 4.379, 23.074], [4.957, 9.625, 24.172], [6.423, 2.63, 22.786], [1.178, 9.628, 22.79], [6.318, 4.399, 19.042], [7.586, 6.082, 18.988], [6.103, 4.375, 24.604], [9.954, 4.679, 19.636], [8.951, 2.633, 22.592], [4.955, 6.126, 24.18], [2.289, 0.88, 23.072], [3.702, 2.636, 22.593], [8.907, 6.123, 20.512], [7.544, 7.877, 23.074], [3.88, 2.663, 20.464], [1.173, 6.127, 22.783], [3.613, 3.856, 16.204], [4.951, 10.295, 18.647], [7.655, 7.795, 20.907], [9.056, 2.74, 20.346], [8.91, 4.385, 24.55], [3.705, 9.625, 22.587], [1.172, 2.628, 22.783], [2.599, 0.931, 20.88], [5.006, 8.049, 20.409], [2.53, 4.336, 20.911], [0.542, 2.579, 20.317], [1.206, 0.97, 19.184], [7.225, 8.146, 17.04], [10.205, 9.627, 24.179], [3.811, 6.258, 20.392], [0.854, 7.875, 24.6], [0.848, 0.88, 24.601], [4.954, 2.628, 24.179], [1.16, 7.597, 17.222], [0.853, 4.376, 24.6], [7.788, 4.355, 20.979], [3.662, 7.878, 24.542], [3.881, 9.762, 20.354], [10.203, 2.628, 24.177], [6.449, 7.753, 18.951], [5.175, 0.979, 20.925], [6.431, 0.988, 19.397], [6.428, 9.626, 22.78], [8.952, 6.13, 22.591], [2.536, 2.602, 18.758], [3.916, 1.362, 16.953], [0.991, 6.919, 9.94], [5.553, 0.848, 13.548], [4.993, 4.452, 20.592], [7.384, 7.077, 14.691], [9.48, 8.384, 18.492], [9.673, 3.811, 14.339], [9.238, 9.569, 11.772], [1.277, 9.382, 15.299], [0.911, 4.838, 17.236], [9.096, 5.567, 16.032], [0.233, 6.237, 16.294], [0.946, 6.13, 14.733], [9.758, 1.604, 18.541], [5.153, 4.337, 15.602], [3.563, 10.279, 15.154], [7.546, 2.737, 18.995], [0.916, 0.535, 17.096], [6.269, 4.526, 17.007]]}, "structure_after_r2SCAN": {"cell_angstrom": [10.5, 10.5, 30.0], "elements": "Si Si O O Si O O Si O Si Si Si O O O O Si Si O O O O Si O O O O O Si O Si O O O O O Si O Si O Si O O O O O O O O O Si O Si Si Si Si O Si O O O O O Si Si O O O O O O Si O O O O O O Hf O O O O O Hf O O Hf O Hf O O Hf O O O Hf Hf O Hf Hf O O Hf O O O O Hf Hf O Hf Hf Hf O O O O Hf O O O O O O O Hf O Hf Hf O O Hf O O O O Hf Hf Hf O Hf O O O Sr Sr O O Sr O Sr Sr Sr O O Mo O O Mo O O O O", "tags": "10011110111001011101001010100101101010011100011111101000111000010011101011221221211222222111112112122221121222212121111222111111212221212121112211111111111111111111", "positions_angstrom": [[7.695, 2.553, 11.521], [10.06, 7.42, 6.495], [2.42, 7.739, 7.633], [3.641, 7.546, 9.696], [8.899, 9.348, 16.816], [0.678, 3.551, 9.608], [6.088, 6.052, 9.525], [6.4, 3.985, 7.041], [5.544, 9.608, 10.559], [9.909, 1.769, 16.87], [6.146, 2.438, 13.975], [7.18, 6.887, 6.189], [9.618, 8.591, 7.547], [3.152, 1.228, 12.93], [2.889, 2.609, 8.557], [0.64, 9.274, 9.873], [0.18, 3.477, 11.146], [7.223, 4.905, 9.726], [6.654, 5.325, 6.099], [9.83, 7.44, 11.595], [2.307, 5.9, 5.838], [6.117, 7.909, 5.458], [4.696, 6.362, 10.289], [0.992, 3.598, 7.031], [4.032, 4.822, 10.123], [8.722, 7.001, 5.629], [7.012, 8.67, 12.64], [6.251, 1.048, 8.605], [8.091, 9.01, 7.912], [5.024, 6.218, 14.45], [3.432, 8.661, 8.484], [0.072, 5.005, 11.671], [9.166, 10.892, 16.35], [0.709, 1.144, 8.479], [6.828, 3.666, 10.715], [4.889, 4.062, 7.611], [9.181, 6.009, 11.784], [2.571, 5.163, 8.312], [4.986, 8.916, 6.083], [1.989, 0.886, 10.679], [1.467, 0.032, 9.425], [1.141, 2.756, 12.214], [0.806, 8.001, 5.591], [0.138, 6.085, 7.256], [6.625, 2.439, 6.46], [4.352, 9.317, 12.862], [7.334, 1.047, 10.985], [8.403, 5.607, 13.082], [9.26, 2.715, 11.145], [8.544, 5.616, 10.287], [5.564, 8.665, 12.004], [2.778, 10.134, 8.476], [1.707, 1.187, 12.253], [1.266, 2.675, 8.366], [3.678, 4.028, 8.677], [6.469, 0.862, 6.98], [5.071, 7.106, 11.658], [4.184, 0.213, 13.701], [6.042, 2.704, 15.549], [7.447, 4.266, 8.24], [7.717, 10.283, 6.924], [4.834, 8.659, 7.689], [3.55, 8.438, 5.396], [6.641, 0.081, 9.893], [1.484, 5.181, 7.086], [7.299, 7.582, 7.674], [9.528, 2.909, 15.878], [7.868, 9.57, 9.41], [9.654, 8.534, 15.591], [5.354, 0.035, 6.056], [0.654, 0.232, 12.961], [2.321, 7.546, 6.018], [2.602, 10.446, 18.618], [7.57, 2.543, 13.12], [3.816, 5.136, 24.334], [6.262, 8.63, 24.382], [8.152, 1.665, 20.686], [6.581, 6.878, 22.57], [7.698, 1.63, 22.849], [2.266, 6.909, 19.053], [3.861, 6.875, 22.373], [7.633, 10.459, 18.877], [2.689, 8.761, 20.682], [9.115, 10.378, 22.373], [7.699, 5.129, 22.856], [9.069, 8.631, 24.33], [3.815, 1.631, 24.325], [2.45, 8.627, 22.851], [6.257, 1.626, 24.374], [1.488, 4.983, 19.018], [5.292, 3.738, 13.473], [0.502, 10.649, 19.987], [9.114, 10.17, 20.202], [5.139, 7.031, 18.471], [9.063, 1.632, 24.326], [5.238, 3.19, 18.541], [1.309, 8.81, 19.076], [10.363, 6.878, 23.958], [10.412, 8.256, 20.433], [2.45, 5.13, 22.856], [5.115, 10.376, 23.953], [6.58, 3.38, 22.567], [1.335, 10.379, 22.571], [6.381, 5.155, 18.621], [7.635, 6.821, 18.744], [6.26, 5.125, 24.385], [10.083, 5.442, 19.37], [9.109, 3.384, 22.373], [5.112, 6.877, 23.961], [2.447, 1.63, 22.854], [3.86, 3.386, 22.375], [8.989, 6.854, 20.262], [7.702, 8.628, 22.855], [4.035, 3.372, 20.23], [1.331, 6.878, 22.564], [3.541, 4.178, 15.792], [5.227, 10.735, 18.511], [7.804, 8.59, 20.635], [9.129, 3.501, 20.16], [9.067, 5.136, 24.331], [3.863, 10.376, 22.369], [1.33, 3.379, 22.564], [2.73, 1.658, 20.664], [5.156, 8.732, 20.32], [2.693, 5.054, 20.699], [0.606, 3.314, 20.048], [1.314, 1.68, 19.033], [7.354, 8.834, 16.822], [10.362, 10.378, 23.96], [3.972, 6.969, 20.17], [1.012, 8.626, 24.381], [1.006, 1.63, 24.383], [5.112, 3.379, 23.96], [1.308, 8.213, 17.015], [1.01, 5.126, 24.381], [7.957, 5.113, 20.788], [3.819, 8.629, 24.324], [4.012, 10.45, 20.184], [10.361, 3.379, 23.958], [6.521, 8.611, 18.798], [5.3, 1.681, 20.658], [6.605, 1.702, 19.171], [6.586, 10.377, 22.562], [9.109, 6.88, 22.373], [2.665, 3.311, 18.59], [3.954, 1.74, 16.876], [1.03, 6.965, 10.051], [5.621, 0.968, 13.555], [5.141, 5.168, 20.223], [7.382, 7.189, 14.904], [9.674, 9.091, 18.24], [10.177, 4.344, 14.358], [9.212, 9.634, 11.968], [1.25, 10.034, 15.339], [1.179, 5.459, 17.016], [9.311, 6.04, 15.993], [0.407, 6.833, 16.116], [1.048, 6.665, 14.516], [9.714, 1.971, 18.486], [5.079, 4.655, 15.196], [3.628, 10.516, 15.164], [7.661, 3.535, 18.766], [1.054, 1.43, 16.914], [6.213, 5.166, 16.558]]}, "run_times": ["melt and quench of 2 cells with the learned potential PET-MAD, 64 runs (164 atoms): 2,013 to 4,847 s each on 4 vCPUs (AMD EPYC, Intel Xeon).", "r²SCAN relaxation, 128 runs (164 atoms): 104 to 1,006 s each on 16 vCPUs (AMD EPYC, Intel Xeon).", "HSE06 single point, 4 runs (164 atoms): 482 to 941 s each on 16 vCPUs (AMD EPYC, Intel Xeon)."]}